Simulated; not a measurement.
{"film": "amorphous In–Ga–Zn oxide (In:Ga:Zn = 1:3:6)", "defect": "an oxygen vacancy", "method": "Plane-wave PAW DFT in VASP 6.6.1, with the potentials In_d, Ga_d_GW, Zn, O and H, at 450 eV, in a periodic amorphous cell of about 72 metal atoms, made self-consistent at the one k-point (¼, ¼, ¼). Each run begins with a rough one in PBEsol, which in a charged cell gives a BRMIX warning, as it starts from neutral atoms. Every run is a single point at a structure that r²SCAN relaxed in our DFT code, in a cell that a learned potential had quenched. A defect's structure is a minimum from a search about one site. It needn't be the lowest there, nor its charge the stable one. The cell has one defect for about 100 O, and a uniform background cancels any charge. Its O are matched to the perfect film's by the least movement, which also names any vacant site, and a distance from the defect is from the nearest of that site and its H. r²SCAN and LAK are meta-GGAs, and HSE06 is a screened hybrid. A quadrupole coupling, as NMR sees it, is C_Q = eQV_zz/h, where V_zz is the largest principal value in size of the electric field gradient at the nucleus, with the atoms at rest and no spin. η is that tensor's asymmetry, from 0 to 1, and near 1 the sign of C_Q means little. Q is 2.85783 for ²H, −25.58 for ¹⁷O, 772 for ¹¹⁵In, 107 for ⁷¹Ga and 122 for ⁶⁷Zn, in mb (Pyykkö, Mol. Phys. 116, 1328, 2018), the last good to 8%. The cores are frozen, so their polarisation is left out. The atoms described are any H, any hydroxyl's O, the nearest metal to any H on metal and, where electrons are trapped, the nearby metal or pair of metals whose spheres gain most s electrons in r²SCAN. Beside an H, those must also match the metals that hold the electrons in our DFT code. If that leaves no O or no metal, the most changed one is added, which is that within 4 Å whose 1s level the defect moves most, up or down. In, Ga and Zn count as bonded to O within 2.65, 2.35 and 2.5 Å, and to H within 2.45, 2.2 and 2.25, and H to O within 1.3.", "film's_making": "The film is modelled by 8 cubic, periodic and stoichiometric cells of 154 atoms, with no surface and no hydrogen of their own. A learned potential cooled each from a melt, at 10 K/ps from 1,900 to 700 K, at no pressure. r²SCAN relaxed the cells to zero pressure, though a cube keeps a shear stress of about 1 GPa, and aged them: it put a vacancy (neutral, and +2) or a proton at each O, or a hydride beside each metal atom, relaxed, undid that and relaxed again, and kept any form that was over 0.04 eV lower with no O–O or metal–metal bond. A wider search can still find lower ones. A sputtered or ALD film isn't made so, and its structure may differ.", "known_errors": "Against PySCF's r²SCAN with all electrons in 11 small molecules, the gradients at In, Ga and Zn were on average 10 to 12% too small with the usual potentials, and 2 to 4% with semicore ones, which free the next s and p shells. With either they were about 4% too small at O, and 3% too large at H. In four cells of amorphous InGaZnO₄, semicore potentials raised In's by 10%, Ga's by 9% and Zn's by 4%. No value here is corrected for that. In five defects' cells with the usual potentials, a cutoff of 600 eV or four k-points moved an element's in r²SCAN by under 1% on average. No larger cell was tried, and no second code has repeated a film.", "lab_check": "Against seven measured couplings of Zn, Ga and O in crystalline oxides and hydroxides, r²SCAN's median miss was 20%, which misses our bar of 15%, LAK's 20% and HSE06's 18%. r²SCAN's were 20 to 26% too small at three Ga, 43% at the one Zn, and up to 17% too large at three O. With semicore potentials, which we tried afterwards, its median miss was 18%. We found none at In or H, or in a film.", "series": "Quadrupole couplings: oxygen vacancies in amorphous In–Ga–Zn oxide (In:Ga:Zn = 1:3:6)", "cell": {"name": "cell 7, site 91", "atoms_with_no_defect": "In7 Ga21 Zn42 O84", "side_Å": 12.59, "film's_density_g/cm³": 5.44}, "charge": "+2", "metals_about_the_vacant_site_in_the_perfect_film": "Zn4", "atoms_within_4_Å_of_the_defect_or_described_below,_by_their_numbers_in_this_cell,_xyz_in_Å": "the vacant site: 0.00 0.00 0.00; Zn 63: 0.93 1.04 -1.59; Zn 67: 1.48 0.86 1.99; O 148: 1.98 -0.87 1.68; O 145: 2.26 -0.72 -1.38; Zn 48: 0.90 -1.99 -1.69; Zn 41: -2.83 0.35 0.26; O 100: -0.20 2.70 -1.17; O 80: -0.27 0.67 -3.00; O 77: -2.85 -0.80 -1.34; O 111: -0.81 -2.07 -2.42; O 109: -2.63 -0.54 1.93; O 83: -2.57 2.24 0.18; O 99: 0.16 1.07 3.32; Ga 11: -1.77 -0.46 -2.98; Zn 69: 3.23 -1.31 0.32; O 129: 2.46 2.17 -1.87; O 79: 2.52 2.39 1.60; Zn 43: -1.30 3.68 0.09", "nuclei": [{"nucleus": "¹⁷O of atom 145", "is": "the most changed O within 4 Å", "neighbours_(and_how_many_O_each_metal_has)": "Zn at 1.88 Å (3 O), Ga at 1.94 Å (4 O), Zn at 2.04 Å (4 O), Zn at 2.22 Å (4 O)", "from_the_defect_Å": 2.75, "in_the_perfect_film": "Ga at 1.83 Å (4 O), Zn at 1.93 Å (4 O), Zn at 1.93 Å (4 O)", "moved_from_there_Å": 0.29, "in_the_perfect_film_in_r²SCAN": {"C_Q_MHz": 4.0, "η": 0.46}, "C_Q_MHz": {"r²SCAN": 1.81, "LAK": 1.82, "HSE06": 1.86}, "η": {"r²SCAN": 0.81, "LAK": 0.81, "HSE06": 0.8}}, {"nucleus": "⁶⁷Zn of atom 67", "is": "the most changed metal within 4 Å", "neighbours": "O at 1.83, 1.88 and 1.89 Å; nearest metal Zn at 2.99 Å", "from_the_defect_Å": 2.62, "in_the_perfect_film": "O at 1.89, 1.96, 1.98 and 2.07 Å; nearest metal Zn at 3.06 Å", "moved_from_there_Å": 0.65, "in_the_perfect_film_in_r²SCAN": {"C_Q_MHz": 15.4, "η": 0.21}, "C_Q_MHz": {"r²SCAN": 58.4, "LAK": 59.2, "HSE06": 59.0}, "η": {"r²SCAN": 0.16, "LAK": 0.15, "HSE06": 0.18}}], "other_atoms_within_4_Å": {"columns": "the atom (and its neighbours), its distance from the defect in Å, C_Q in MHz in the perfect film in r²SCAN, the same here in r²SCAN, LAK and HSE06, and η here in r²SCAN", "rows": ["Zn 63 (4 O) 2.11 -14.4 29.9 30.4 30.3 0.83", "O 148 (InZn2) 2.74 4.46 4.35 3.92 4.60 0.35", "Zn 48 (3 O, was 4 O) 2.76 28.0 53.3 54.0 54.2 0.41", "Zn 41 (4 O) 2.86 9.4 35.3 36.0 35.8 0.21", "O 100 (InZn3) 2.95 -1.28 -2.30 -2.28 -2.23 0.55", "O 80 (GaZn3) 3.09 3.08 4.08 3.97 4.14 0.55", "O 77 (Ga2Zn2) 3.25 3.46 3.25 3.11 3.32 0.71", "O 111 (GaZn3) 3.29 2.37 1.56 1.41 1.63 0.49", "O 109 (InGaZn) 3.30 5.49 5.09 4.64 5.32 0.10", "O 83 (GaZn2) 3.41 5.05 4.94 4.61 5.14 0.19", "O 99 (InZn3) 3.49 1.16 -1.99 -1.81 -2.17 0.75", "Ga 11 (5 O) 3.49 -7.9 -6.5 -6.5 -6.8 0.82", "Zn 69 (4 O) 3.50 18.4 -13.7 -13.8 -14.3 0.94", "O 129 (InGaZn2) 3.78 -3.51 -2.86 -2.74 -2.97 0.68", "O 79 (GaZn3) 3.82 1.19 -1.67 -1.55 -1.78 0.48", "Zn 43 (4 O) 3.90 25.0 27.1 27.6 27.6 0.35"]}, "run_times": ["r²SCAN ground state, with core levels and field gradients, in VASP, 2 runs (153 to 154 atoms): 460 to 504 s each on 16 vCPUs (AMD EPYC, Intel Xeon).", "LAK ground state, with core levels and field gradients, in VASP (153 atoms): 612 s on 16 vCPUs (Intel Xeon).", "HSE06 ground state, with core levels and field gradients, in VASP (153 atoms): 2,580 s on 16 vCPUs (AMD EPYC)."]}